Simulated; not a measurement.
{"formula": "VW5Mo2", "space_group": "I4/mmm", "property": "optical response and colour of a metal", "method": {"name": "r²SCAN", "program": "dft", "known_error": "In our tests on 21 metals, its reflectance near 633 nm missed the measured one by 4 percentage points in the median, but by 19 to 28 in copper, TiN and AuAl₂, and in an earlier test by 38 in VN."}, "notes": ["The spectrum is that of independent particles, without local fields or spin–orbit coupling. The free electrons' damping isn't calculated, but taken as 0.1 eV. The transitions between bands are smeared by 0.1 eV, and their lifetimes, which would smooth peaks and dips, are left out.", "A reflectance is a flat surface's at normal incidence, and the colour is that of its mirror reflection in daylight. They and ε are means over polarisations. The film is free-standing and has that mean ε, and the sunlight is AM1.5G. The sphere is far smaller than the wavelength, and a value for a range is a mean over photon energy.", "The lowest plasmon is taken as the first energy at which ε₁ rises through zero with an ε₂ under 2, or under 5 if that zero is sharp. The strongest peak of energy loss can lie far higher. Over 8 eV ε₁ often grazes zero, so the plasmon can be many eV wide, and another zero could have counted. Its energy hasn't been tested against measurement."], "values": {"unscreened_plasma_energy_of_free_electrons_eV": 7.1, "polarisation_of_plasmon_and_onset": "none, as they are those of the mean ε", "lowest_plasmon_eV": 15.61, "interband_onset_eV": null, "reflectance_percent": {"450 nm": 53, "550 nm": 54, "633 nm": 58, "650 nm": 59}, "permittivity_at_633_nm": {"ε1": -1.3, "ε2": 25}, "interband_ε2": {"0.5 eV": 25, "0.75 eV": 26, "1 eV": 29, "1.25 eV": 34, "1.5 eV": 34, "2 eV": 24, "3 eV": 23, "5 eV": 23}, "plasmonic_quality_−ε1/ε2_at_633_nm": 0.05, "colour_CIELAB": {"L*": 79, "a*": 2, "b*": 1, "C*": 3}, "sunlight_absorbed_by_an_opaque_piece_percent": 37, "daylight_through_a_10_nm_film_percent": 19, "width_of_hyperbolic_range_eV": 0.0, "absorption_of_a_small_sphere_in_water_um2_per_um3": {"400 to 700 nm": 10, "700 to 1350 nm": 4.2}, "mean_interband_ε2_from_800_to_2500_nm": 30}, "structure": {"cell": {"a": 6.281, "c": 6.281}, "sites": [["V", "2a", 0, 0, 0], ["W", "2b", 0, 0, 0.5], ["W", "8f", 0.25, 0.25, 0.25], ["Mo", "4c", 0, 0.5, 0]], "relaxed_in": "r²SCAN", "starting_structure": "a calculated one from the Alexandria database"}, "ground_state": {"method": "r²SCAN", "program": "dft", "energy_above_hull_meV_per_atom": 11, "magnetic_order": "none"}, "notes_on_the_results": {"notes": ["The mean ε₁ first rises through zero at 2.08 eV, but with an ε₂ of 24 that is too damped to count as a plasmon. The lowest zero that is sharp, or has little loss, is the plasmon at 15.61 eV.", "Up to 8 eV, the mean ε₂ of the transitions between bands has local peaks of 34 at 1.4 eV and 26 at 4.8 eV. It is already over 1 at 0.3 eV, the lowest energy that is looked at, so no onset is given. A clear window, in which it stays under 1 just above the plasmon, is looked for only where the plasmon lies under 5 eV.", "The absorption of a small sphere of it in water has no strong, clear peak between 0.5 and 5 eV, but rises to 23 μm² per μm³ by 5 eV. The sphere's plasmon needs ε₁ near −3.5 and a small ε₂."]}, "run_times": {"this_property": ["r²SCAN single point with independent-particle optics (8 atoms, 8×8×8 k-mesh, 139 bands, k·p interpolation between the k-points): 1.8 min on 4 vCPUs (AMD EPYC)."]}}